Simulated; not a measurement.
{"film": "amorphous InGaZnO₄ of low density (5.24 g/cm³)", "defect": "one added H", "method": "Plane-wave PAW DFT in VASP 6.6.1, with the potentials In_d, Ga_d_GW, Zn, O and H, at 450 eV, in a periodic amorphous cell of about 72 metal atoms, made self-consistent at the one k-point (¼, ¼, ¼). Each run begins with a rough one in PBEsol, which in a charged cell gives a BRMIX warning, as it starts from neutral atoms. Every run is a single point at a structure that r²SCAN relaxed in our DFT code, in a cell that a learned potential had quenched. A defect's structure is a minimum from a search about one site. It needn't be the lowest there, nor its charge the stable one. The cell has one defect for about 100 O, and a uniform background cancels any charge. Its O are matched to the perfect film's by the least movement, which also names any vacant site, and a distance from the defect is from the nearest of that site and its H. r²SCAN and LAK are meta-GGAs, and HSE06 is a screened hybrid. A shift is a core electron's binding energy, as XPS sees it, less its element's mean in the perfect cell. An initial-state shift has no hole, and is that of the depth of r²SCAN's 1s level, for the metals too. A shift with the hole comes from the cost in total energy of taking an electron from one atom's O 1s, In 3d, Ga 2p or Zn 2p shell and out of the cell, while the valence electrons relax, without spin, and the atoms and the other core electrons are held. That cost less the 1s level's depth is set against its mean over eight O, or two atoms of that metal, drawn at random from the perfect cell, and the difference is added to the initial-state shift. A defect's cell is aligned with the perfect one on the levels of the half of the atoms that lie furthest from the defect. The atoms described are any hydroxyl's O, the nearest metal to any H on metal and, where electrons are trapped, the nearby metal or pair of metals whose spheres gain most s electrons in r²SCAN. Beside an H, those must also match the metals that hold the electrons in our DFT code. If that leaves no O or no metal, the most changed one is added, which is that within 4 Å whose 1s level the defect moves most, up or down. In, Ga and Zn count as bonded to O within 2.65, 2.35 and 2.5 Å, and to H within 2.45, 2.2 and 2.25, and H to O within 1.3.", "film's_making": "The film is modelled by 8 cubic, periodic and stoichiometric cells of 168 atoms, with no surface and no hydrogen of their own. A learned potential cooled each from a melt, at 10 K/ps from 1,900 to 700 K, in a swollen box that it then released, which left it less dense, with wider voids. r²SCAN relaxed the cells to zero pressure, though a cube keeps a shear stress of about 1 GPa, and aged them: it put a vacancy (neutral, and +2) or a proton at each O, or a hydride beside each metal atom, relaxed, undid that and relaxed again, and kept any form that was over 0.04 eV lower with no O–O or metal–metal bond. A wider search can still find lower ones. A sputtered or ALD film isn't made so, and its structure may differ.", "known_errors": "An initial-state shift can have the wrong sign beside a defect: in our first 450 or so defects, r²SCAN's hole added 0.4 to 1.0 eV at a hydroxyl, and took 0.3 to 1.0 eV from a metal with trapped electrons, 0.2 ± 0.1 from a hydride's metal and 0.1 ± 0.2 from an O beside a vacancy. Beside a charged defect that was alone, with no free carriers, the shifts would be roughly 0.2 eV higher for each positive charge and lower for each negative one, which can be 100% of them, and that isn't added. The few drawn atoms leave the zero of the shifts with a hole unsure by about 0.04 eV, or 8% of a shift of 0.5 eV. In five defects' cells, a cutoff of 600 eV or four k-points moved r²SCAN's shifts by at most 0.01 eV, or 2% of their mean size. Between gases, such shifts were within about 5% of those of PySCF with all electrons, though each metal had only two or three gases. No larger cell was tried, and no second code has repeated a film.", "lab_check": "Against hydroxyls' measured O 1s shifts in eight crystalline hydroxides and oxyhydroxides, r²SCAN's were 14% (0.16 eV) off on average, mostly too small, which passes our bar of 25%. LAK's and HSE06's were 12% off. In amorphous InGaZnO₄, ZnGa₂O₄ and ZnAl₂O₄, seven separations of O 1s from a metal's line, less the same in that metal's own oxide, were 92% (0.23 eV) off in r²SCAN, which misses that bar, though the sources themselves scatter by 0.1 to 0.3 eV. The shifts of metal–metal bonds in GaSe and InSe had the right sign and were 33% too small, but are too few for a test. No shift at a vacancy or a hydride was checked.", "series": "XPS shifts: added H atoms in amorphous InGaZnO₄ of low density (5.24 g/cm³)", "cell": {"name": "cell 3, site 140, from a later search", "atoms_with_no_defect": "In24 Ga24 Zn24 O96", "side_Å": 13.47, "film's_density_g/cm³": 5.24}, "charge": "+1", "hydrogen_is": "a hydroxyl", "atoms_within_4_Å_of_the_defect_or_described_below,_by_their_numbers_in_this_cell,_xyz_in_Å": "H 168: 0.00 0.00 0.00; O 93: 0.57 -0.29 -0.73; O 132: -1.26 1.45 0.95; Zn 70: 0.70 -2.16 -1.10; In 3: 1.61 1.35 -1.62; O 138: 1.33 0.63 2.45; O 117: -0.67 -2.10 1.83; Zn 57: -0.21 1.66 2.51; Zn 53: -2.76 0.37 1.32; O 101: 2.05 2.52 -0.01; Ga 34: -1.90 -2.78 0.56; O 141: -3.11 -1.43 0.41; O 140: -0.88 -3.38 -0.81; O 109: 0.24 2.07 -3.05; O 111: 2.71 -0.26 -2.55; Zn 51: 1.12 -2.87 2.17; In 23: 2.94 1.67 1.72; In 12: -1.56 3.43 0.50; O 159: 1.57 -3.48 0.27", "about_this_form": ["The film doesn't go back once this defect is undone, so its changes include a lasting rearrangement."], "atoms": [{"line": "O 1s of atom 93", "is": "a hydroxyl's O", "neighbours_(and_how_many_O_each_metal_has)": "Zn at 1.90 Å (4 O), In at 2.14 Å (5 O); H at 0.972 Å", "from_the_defect_Å": 0.97, "in_the_perfect_film": "Zn at 1.86 Å (4 O), Zn at 1.91 Å (4 O), In at 2.11 Å (5 O)", "moved_from_there_Å": 0.54, "initial-state_shift_in_r²SCAN_eV": 0.24, "of_which_the_change_from_the_perfect_film_eV": 0.84, "shift_with_the_hole_eV": {"r²SCAN": 0.96, "LAK": 1.08, "HSE06": 0.95}}, {"line": "Zn 2p of atom 57", "is": "the most changed metal within 4 Å", "neighbours": "O at 1.84, 1.90, 2.04 and 2.16 Å; nearest metal In at 3.00 Å", "from_the_defect_Å": 3.02, "in_the_perfect_film": "O at 1.89, 1.89, 1.91 and 2.17 Å; nearest metal Zn at 3.14 Å", "moved_from_there_Å": 2.24, "initial-state_shift_in_r²SCAN_eV": -0.14, "of_which_the_change_from_the_perfect_film_eV": 0.73, "shift_with_the_hole_eV": {"r²SCAN": -0.16, "LAK": -0.15, "HSE06": -0.22}}], "other_atoms_within_4_Å": {"columns": "the atom (and its neighbours), its distance from the defect in Å, its initial-state shift in r²SCAN, and the change in that from the perfect film, in eV", "rows": ["O 132 (InZn2) 2.15 -0.51 0.43", "Zn 70 (4 O) 2.52 0.03 0.16", "In 3 (5 O) 2.65 -0.07 0.10", "O 138 (In2Zn) 2.86 -0.71 0.33", "O 117 (Ga2Zn, was Ga2Zn2) 2.87 0.08 -0.67", "Zn 53 (4 O) 3.09 -0.30 0.08", "O 101 (In2Zn, was In3Zn) 3.25 -0.58 -0.10", "Ga 34 (4 O) 3.41 -0.16 -0.22", "O 141 (Ga2Zn) 3.45 0.11 0.12", "O 140 (Ga2Zn) 3.59 -0.05 -0.10", "O 109 (In3) 3.69 -0.07 0.00", "O 111 (In2Zn2) 3.73 0.22 0.10", "Zn 51 (4 O) 3.77 -0.26 -0.22", "In 23 (6 O) 3.79 -0.70 -0.16", "In 12 (4 O, was 5 O) 3.81 -0.01 0.47", "O 159 (InGaZn2) 3.83 0.16 0.04"]}, "initial-state_shifts_in_r²SCAN_of_the_cell's_95_O_other_than_a_hydroxyl's": {"mean_change_from_the_perfect_film_of_the_9_within_4_Å_eV": 0.02, "greatest_eV": {"here": 1.1, "at_the_same_sites_in_the_perfect_film": 1.15}, "number_over_+0.8_eV": {"here": 4, "at_the_same_sites_in_the_perfect_film": 4}}, "rough_addition_to_the_shifts_beside_the_defect_if_it_were_alone,_with_no_background_or_free_carriers,_as_a_point_charge_in_the_film's_calculated_static_permittivity_eV": 0.25, "mean_seconds_for_one_hole_on_16_vCPUs,_with_the_last_two_starting_from_r²SCAN's_orbitals": {"the start in PBEsol": 230, "r²SCAN": 414, "LAK": 430, "HSE06": 2202}, "run_times": ["r²SCAN ground state, with core levels and field gradients, in VASP, 2 runs (168 to 169 atoms): 595 to 925 s each on 16 vCPUs (Intel Xeon).", "single points with a core hole in r²SCAN, then LAK, then HSE06, in VASP, 2 runs (169 atoms): 2,651 to 3,905 s each on 16 vCPUs (AMD EPYC).", "LAK ground state, with core levels and field gradients, in VASP (169 atoms): 841 s on 16 vCPUs (Intel Xeon).", "HSE06 ground state, with core levels and field gradients, in VASP (169 atoms): 2,900 s on 16 vCPUs (Intel Xeon)."]}